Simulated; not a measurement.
{"formula": "Cu2ZnSiTe2Se2", "space_group": "C2", "property": "orbital make-up of the electronic states", "method": {"name": "r²SCAN, with Löwdin's projections of the states", "program": "our DFT code", "known_error": "In our tests on 61 crystals, our DFT code and VASP agreed within 0.05 eV on a centre and 1 point on a share nine times in ten, but another choice of orbitals often changes a share by 10 to 60% of itself, and typically moves a centre by 0.1 eV, or by 0.3 for an early metal's d and 0.7 for a metal's p."}, "notes": ["Our DFT code projects the states on free atoms' orbitals, made orthogonal by Löwdin's method, and our own script averages over energy, so counts and shares are approximate.", "A shell's centre is the mean energy of the middle 80% of its filled states, over all its element's atoms, and its marks are the means around their 10% and 90% points. Its count includes its share of the bonds, so a formally empty shell has one too.", "In our tests against measurement (in arXiv:1505.05245 and arXiv:2007.11150), r²SCAN put the d states of Zn and Cd 1.6 to 3.2 eV too high.", "Energies are from the valence-band top, and states are counted down to −12 eV, or −17 for Zn 3d, Si 3p, Te 5s, Te 5p and Se 4p. A shell may have gaps between its marks, so its centre is a mean and needn't be a level. Weight in a distant band can pull a mark far out, and the centre too.", "The shares of the highest filled and the lowest empty state are means over any states that are degenerate with them. Those within 0.3 eV can differ, since a flatter band nearby can outweigh that state.", "These states are calculated without spin–orbit coupling, which would split Se 4p and Te 5p.", "The remaining notes are on the crystal's structure and ground state.", "r²SCAN puts Cu's and Ag's filled d levels too high, so such a compound's gap is typically 0.6 to 1.1 eV too narrow, and can close."], "caution": "Some of these results are doubtful; see the notes after them.", "values": {"filled_shells": {"Cu 3d": {"electrons_per_atom": 9.8, "centre_eV": -2.14, "lower_mark_eV": -3.6, "upper_mark_eV": -1.0}, "Zn 3d": {"electrons_per_atom": 10.0, "centre_eV": -7.57, "lower_mark_eV": -7.7, "upper_mark_eV": -7.4}, "Si 3p": {"electrons_per_atom": 2.4, "centre_eV": null, "lower_mark_eV": null, "upper_mark_eV": -2.2}, "Te 5s": {"electrons_per_atom": 1.8, "centre_eV": -11.85, "lower_mark_eV": -12.5, "upper_mark_eV": -7.0}, "Te 5p": {"electrons_per_atom": 4.6, "centre_eV": -3.33, "lower_mark_eV": -6.0, "upper_mark_eV": -0.8}, "Se 4p": {"electrons_per_atom": 4.8, "centre_eV": -4.02, "lower_mark_eV": -6.6, "upper_mark_eV": -1.2}}, "shares_within_0.3_eV_of_the_valence_band_top_percent": {"Cu 3d": 37, "Te 5p": 34, "Se 4p": 23, "Si 3p": 1, "the rest": 4}, "shares_within_0.3_eV_of_the_conduction_band_bottom_percent": {"Te 5p": 20, "Se 4p": 14, "Te 5s": 5, "Cu 3d": 5, "Si 3p": 3, "the rest": 53}, "shares_of_the_highest_filled_state_percent": {"Cu 3d": 36, "Te 5p": 33, "Se 4p": 28, "the rest": 3}, "shares_of_the_lowest_empty_state_percent": {"Te 5p": 11, "Te 5s": 11, "Se 4p": 10, "Cu 3d": 3, "the rest": 63}}, "structure": {"cell": {"a": 12.779, "b": 5.76, "c": 5.737, "beta": 115.88}, "sites": [["Cu", "4c", 0.2498, 0, 0.2779], ["Zn", "2a", 0, 0.4869, 0], ["Si", "2b", 0, 0.0264, 0.5], ["Te", "4c", 0.1314, 0.7658, 0.8697], ["Se", "4c", 0.1234, 0.2446, 0.3836]], "relaxed_in": "r²SCAN", "starting_structure": "a calculated one from the Open Quantum Materials Database"}, "ground_state": {"method": "r²SCAN", "program": "our DFT code", "energy_above_hull_meV_per_atom": 37, "magnetic_order": "none"}, "notes_on_the_results": {"notes": ["Part of Si 3p lies far down, among the s bands, which pull its lower mark down to −13.3 eV, and can pull its centre too, which comes out at −5.98 eV, so neither is given as a value.", "The rest of the states lies in shells that aren't named, such as most elements' outer s, or in no orbital, as between the atoms. At the conduction-band bottom it is so large that the named shells are a poor description. Most metals' empty p shells aren't projected on, so their neighbours' counts and shares take in part of that weight."]}, "run_times": {"this_property": ["Our DFT code, r²SCAN single point with density of states (8 atoms, 6×6×6 k-mesh, 11×11×11 k-mesh for the density of states): 41 s on 16 vCPUs (AMD EPYC)."]}}